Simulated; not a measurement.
{"formula": "LaNi2GeP", "space_group": "P4/nmm", "property": "electric field gradients and quadrupole couplings", "method": {"name": "r²SCAN", "program": "our DFT code", "known_error": "In our tests on 74 crystals, 83 quadrupole couplings of various elements lay typically 10% from the measured ones, and within 25% four times in five, though small ones can be far off."}, "notes": ["The gradients are for atoms at rest. Vzz is the tensor's principal value of largest size. A coupling is the size of eQVzz/h, for the isotope's tabulated quadrupole moment Q (Stone, IAEA, INDC(NDS)-0833, 2021). A site's number counts its element's sites in the structure's order."], "caution": "Some of these results are doubtful; see the notes after them.", "values": {"sites": {"La": {"Vzz_1e21_V_per_m2": 4.92, "asymmetry": 0.0, "Vzz_axis": "along c", "isotope": "139La", "quadrupole_coupling_size_MHz": 24.5, "highest_NQR_line_MHz": 5.25}, "Ni1": {"Vzz_1e21_V_per_m2": 0.56, "asymmetry": 0.0, "isotope": "61Ni", "quadrupole_coupling_size_MHz": 2.2, "highest_NQR_line_MHz": 1.1}, "Ni2": {"Vzz_1e21_V_per_m2": -1.93, "asymmetry": 0.0, "isotope": "61Ni", "quadrupole_coupling_size_MHz": 7.56, "highest_NQR_line_MHz": 3.78}, "Ge": {"Vzz_1e21_V_per_m2": -11.8, "asymmetry": 0.0, "isotope": "73Ge", "quadrupole_coupling_size_MHz": 55.8, "highest_NQR_line_MHz": 9.3}, "P": {"Vzz_1e21_V_per_m2": 1.17, "asymmetry": 0.0}}}, "structure": {"origin_choice": 2, "cell": {"a": 4.078, "c": 9.637}, "sites": [["La", "2c", 0.25, 0.25, 0.2402], ["Ni", "2a", 0.75, 0.25, 0], ["Ni", "2c", 0.25, 0.25, 0.6351], ["Ge", "2b", 0.75, 0.25, 0.5], ["P", "2c", 0.25, 0.25, 0.8762]], "relaxed_in": "r²SCAN", "starting_structure": "a calculated one from the Open Quantum Materials Database"}, "ground_state": {"method": "r²SCAN", "program": "our DFT code", "energy_above_hull_meV_per_atom": 0, "magnetic_order": "none"}, "notes_on_the_results": {"notes": ["The gradient at Ni1 and Ni2 is less sure than the known error says. In our repeats of gradients over 0.3 × 10²¹ V/m² that passed our other checks, our DFT code's and VASP's sizes differed by over a quarter at 17 of 48 sites of Ni and 12 of 44 of Ir, against 4% of all others.", "At Ni1, Ni2, Ge and P, a coarser mesh of k-points may change the gradient by up to a quarter, or by 0.04 × 10²¹ V/m² where it is small.", "The remaining notes are on the crystal's structure and ground state.", "Learned potentials relaxed some other structures of this formula and put them higher, and DFT didn't calculate them, so one may still be lower."]}, "run_times": {"this_property": ["Our DFT code, r²SCAN single point with electric field gradients (10 atoms, 2,352 k-points): 21 s on 16 vCPUs (AMD EPYC).", "Our DFT code, r²SCAN single point with electric field gradients (10 atoms, 1,152 k-points): 55 s on 4 vCPUs (AMD EPYC).", "Together these used 9.3 vCPU-minutes."]}}